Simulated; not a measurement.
{"formula": "C8H12N6O3", "space_group": "P-1", "property": "spin–orbit splittings at the band edges", "method": {"name": "r²SCAN with spin–orbit coupling", "program": "dft", "known_error": "In our tests on 11 semiconductors with no atom heavier than tellurium, r²SCAN's split-off energies were typically 5% under the measured ones (in Carrier and Wei, arXiv:cond-mat/0403409), while its gaps are usually too narrow, and its spin splittings have had only one test against measurement (Sakano et al., arXiv:1205.3005)."}, "notes": ["The bands, and so the gap, were made self-consistent with spin–orbit coupling, with no atom moved.", "The crystal has an inversion, which with time reversal keeps every level twofold, so no band's spins are split.", "Coordinates of k are in the reciprocal axes of the conventional cell.", "The remaining notes are on the crystal's structure and ground state.", "In a crystal of molecules, the gap in r²SCAN+rVV10 was typically 35 to 45% narrower than by G₀W₀ in our tests."], "values": {"r²SCAN_gap_without_the_coupling_eV": 3.48, "r²SCAN_gap_with_the_coupling_eV": 3.48, "valence_top_at": "zone-boundary point k = (0.5, 0.5, 0)", "conduction_bottom_at": "zone-boundary point k = (0, 0, 0.5)", "valence_spin_splitting_meV": 0, "valence_spin_splitting_coefficient_α_eV_Å": 0, "conduction_spin_splitting_meV": 0, "conduction_spin_splitting_coefficient_α_eV_Å": 0}, "structure": {"cell": {"a": 4.592, "b": 9.865, "c": 12.026, "alpha": 71.04, "beta": 82.65, "gamma": 77.85}, "sites": [["C", "2i", 0.0228, 0.2996, 0.4028], ["C", "2i", 0.0942, 0.721, 0.9305], ["C", "2i", 0.1557, 0.8746, 0.8555], ["C", "2i", 0.2399, 0.2076, 0.349], ["C", "2i", 0.2339, 0.5964, 0.8823], ["C", "2i", 0.3174, 0.8216, 0.0327], ["C", "2i", 0.4457, 0.2547, 0.2557], ["C", "2i", 0.4647, 0.9845, 0.6708], ["H", "2i", 0.0487, 0.0516, 0.1787], ["H", "2i", 0.1455, 0.2766, 0.0521], ["H", "2i", 0.0852, 0.5878, 0.8218], ["H", "2i", 0.1494, 0.8729, 0.4805], ["H", "2i", 0.2603, 0.4954, 0.9555], ["H", "2i", 0.2872, 0.7007, 0.4603], ["H", "2i", 0.3052, 0.5318, 0.3647], ["H", "2i", 0.3514, 0.4729, 0.1976], ["H", "2i", 0.3508, 0.0952, 0.6602], ["H", "2i", 0.3515, 0.465, 0.6368], ["H", "2i", 0.4444, 0.7363, 0.2023], ["H", "2i", 0.4563, 0.0912, 0.8843], ["O", "2i", 0.007, 0.4367, 0.3641], ["O", "2i", 0.2174, 0.6981, 0.0416], ["O", "2i", 0.4492, 0.5969, 0.3503], ["N", "2i", 0.1552, 0.763, 0.5072], ["N", "2i", 0.2883, 0.9253, 0.9332], ["N", "2i", 0.3007, 0.0567, 0.3916], ["N", "2i", 0.3644, 0.8678, 0.7538], ["N", "2i", 0.4389, 0.8222, 0.1265], ["N", "2i", 0.4713, 0.386, 0.1754]], "relaxed_in": "r²SCAN+rVV10", "starting_structure": "a measured one from the Crystallography Open Database"}, "ground_state": {"method": "r²SCAN+rVV10", "program": "dft", "energy_above_hull_meV_per_atom": 154, "magnetic_order": "none"}, "notes_on_the_results": {"notes": ["Without the coupling, neither edge is a threefold level that lies clear of the other bands, so no split-off energy is given."]}, "run_times": {"this_property": ["r²SCAN single point, 2 runs (58 atoms): 10 s (24 k-points) and 21 s (96 k-points) on 16 vCPUs (AMD EPYC).", "r²SCAN single point with band energies, 2 runs (58 atoms, 24 k-points): 19 s (bands at 45 k-points) and 29 s (bands at 107 k-points) on 16 vCPUs (AMD EPYC).", "r²SCAN+SOC single point with band energies (58 atoms, 24 k-points, with a search for the band edges over many further k-points): 28 s on 16 vCPUs (AMD EPYC).", "Together these used 29 vCPU-minutes."]}}